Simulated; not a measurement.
{"formula": "Ag5Mn2Cl12", "space_group": "C2/m", "property": "plasma frequency and Fermi velocity", "method": {"name": "r²SCAN+U (U = 1.7 eV on Mn)", "program": "The DFT code and BoltzTraP2 26.3.1", "known_error": "In our tests on 28 metals, its plasma frequencies missed the measured ones by 13% in the median and were mostly too high, most of all in the magnets Fe and FeSn, at 1.7 and 2.6 times the measured."}, "notes": ["BoltzTraP2 interpolated the bands from 371 irreducible k-points. The sums over the Fermi surface are at 300 K, without spin–orbit coupling. The plasma frequency is Drude's, unscreened. All electrons are taken to have one mean free path λ, which isn't calculated. Correlations that make electrons heavier are left out.", "These figures depend on the U, and this method can leave a real Mott insulator metallic.", "These are the figures of the magnetic order that is given, and can change much with that order.", "The remaining notes are on the crystal's structure and ground state.", "r²SCAN+U can choose the wrong magnetic order, or give one to a crystal that really has none."], "caution": "The crystal's structure or ground state is in some doubt; see the notes after the results.", "structure": {"cell": {"a": 14.008, "b": 7.178, "c": 9.12, "beta": 101}, "sites": [["Ag", "2a", 0, 0, 0], ["Ag", "4i", 0.285, 0, 0.7812], ["Ag", "4i", 0.3482, 0, 0.1629], ["Mn", "4h", 0, 0.2417, 0.5], ["Cl", "4i", 0.0458, 0, 0.3325], ["Cl", "4i", 0.4544, 0, 0.6616], ["Cl", "8j", 0.1291, 0.256, 0.0245], ["Cl", "8j", 0.1761, 0.2577, 0.6508]], "relaxed_in": "r²SCAN+U (U = 1.7 eV on Mn)", "starting_structure": "a calculated one from the Alexandria database"}, "values": {"plasma_frequency_eV": 1.28, "rms_fermi_velocity_1e5_m_per_s": 1.92, "resistivity_times_mean_free_path_1e-16_ohm_m2": 68.7, "lowest_plasma_frequency_eV": 0.49, "highest_plasma_frequency_eV": 1.91, "resistivity_times_mean_free_path_along_best_axis_1e-16_ohm_m2": 37.8, "resistivity_times_mean_free_path_along_worst_axis_1e-16_ohm_m2": 282, "spin_polarisation_of_current_percent": -3}, "ground_state": {"method": "r²SCAN+U", "program": "dft", "energy_above_hull_meV_per_atom": 28, "magnetic_order": "ferrimagnetic"}, "notes_on_the_results": {"notes": ["The plasma frequency is 1.91 eV along b, 1.01 at 4° from [101] and 0.49 at 20° from [10−1], with a root mean square of 1.28.", "The resistivity times λ is 37.8 × 10⁻¹⁶ Ω m² along b, 73.4 at 7° from [101] and 282 at 17° from [10−1], with a harmonic mean of 68.7.", "The mean plasma frequency is 0.89 eV for the majority spin and 0.92 eV for the minority spin, which add in squares. In these sums the two spins have 0.36 and 0.05 states per eV and atom, with root-mean-square velocities of 1.42 and 4.03 × 10⁵ m/s. With one relaxation time, the current's spin polarisation is 3%, in favour of the minority spin.", "The remaining notes are on the crystal's structure and ground state.", "The crystal's relaxation moved far from the starting structure.", "The crystal comes out as a metal with its U, which suits insulators: a U favours moments, and an order of charges or orbitals that would open a gap can be missed."]}, "run_times": {"this_property": ["r²SCAN+U single point with band energies, 8 runs (19 atoms, 240 k-points, spin-polarised): from 36 s (bands at 53 k-points) to 3.1 min (bands at 185 k-points) on 16 vCPUs, summing to 16 min.", "BoltzTraP2, band interpolation and Boltzmann transport, 3 runs (19 atoms, 11 bands): from 2 s (53 irreducible k-points) to 3 s (371 irreducible k-points) on 4 vCPUs (AMD EPYC), summing to 8 s.", "Together these used 4.4 vCPU-hours."]}}